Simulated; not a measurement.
{"formula": "Ti5VCo4", "space_group": "P4/mmm", "property": "magnetocrystalline anisotropy and orbital moments", "method": {"name": "r²SCAN with spin–orbit coupling, in the projected form, by second variation, summed by tetrahedra", "program": "dft", "known_error": "On 20 ferromagnetic metals in our tests, given their measured structures and orders, it had the measured easy direction for 16 and the anisotropy constant within a factor of two for 10, but another order can reverse its sign. r²SCAN has no unique form for spins that can tilt. On 60 random magnets with small cells, in the DFT code but with smearing, older PAW data and coarser k-meshes, the spin–orbit part in its multicollinear form, which we trust less, differed from the projected form's by a median of 21%, and had the other sign for 6. In the projected form, second variation came within 10% of self-consistent runs for 56 of the 58 of those that had both."}, "notes": ["The anisotropy is for 0 K, and includes the dipolar energy. We haven't tested the orbital moments against measurements.", "The remaining notes are on the crystal's structure and ground state.", "r²SCAN puts the magnetic metals Cr, Fe and Co too low in energy beside many of their compounds, so one that has been made can seem unstable, most of all where that element is among its competing phases.", "r²SCAN can give a metal moments that are too large, or that the real one lacks, and can choose the wrong order."], "values": {"anisotropy_constant_MJ_per_m3": -0.12, "anisotropy_energy_meV_per_magnetic_atom": -0.02, "easy_plane_at_right_angles_to": "c", "direction_is_clear_of_the_k_point_error": true, "spin_magnetisation_T": 0.11, "orbital_moments_μB": {"spins along c": {"Ti1": -0.013, "Ti2": -0.013, "Ti3": -0.009, "V": -0.02, "Co1": 0.043, "Co2": 0.042}, "spins along a": {"Ti1": -0.012, "Ti2": -0.013, "Ti3": -0.009, "V": -0.02, "Co1": 0.044, "Co2": 0.041}}}, "structure": {"cell": {"a": 3.003, "c": 15.202}, "sites": [["Ti", "1a", 0, 0, 0], ["Ti", "2g", 0, 0, 0.1959], ["Ti", "2g", 0, 0, 0.3925], ["V", "1d", 0.5, 0.5, 0.5], ["Co", "2h", 0.5, 0.5, 0.098], ["Co", "2h", 0.5, 0.5, 0.291]], "relaxed_in": "r²SCAN", "starting_structure": "a calculated one from the Alexandria database"}, "ground_state": {"method": "r²SCAN", "program": "dft", "energy_above_hull_meV_per_atom": 18, "magnetic_order": "ferrimagnetic"}, "notes_on_the_results": {"notes": ["In the calculated order, spins are parallel out to 3.00 Å, and opposed in all of the Co2–V pairs at 3.18 Å and in none of the Co1–Co2 pairs at 4.20 Å. An element's sites are numbered as they come in the structure. The real crystal's pattern can be another.", "Spin–orbit coupling is added to the collinear state by second variation. In r²SCAN the spin moments within atomic spheres are Ti1 −0.31, Ti2 −0.33, Ti3 −0.16, V −1.39, Co1 1.43, Co2 1.30 μB. The magnetic atoms are taken to be those of V, Co1 and Co2.", "The spins lie in the plane at right angles to c. Along c they cost 0.0197 meV per magnetic atom more, so K = −0.115 MJ/m³, to within about 0.005 from the k-points and how they are summed.", "In meV per magnetic atom, the energy along a less that along c is made of −0.0043 from spin–orbit coupling in second variation with smearing, −0.0005 from removing the smearing and −0.0150 from the dipolar fields between the atoms (without a sample's shape). Half the change in each element's spin–orbit energy is Ti +0.0011, V −0.0008, Co −0.0044. That splits what two elements cause together equally between them, and would add up to the first part if second order were exact.", "Orbital moments are means over a site's atoms, projected on orthogonalised (Löwdin) atomic orbitals, in second variation, and positive where parallel to the atom's spin.", "The anisotropy field 2|K|/M would be 2.60 T, but no field, magnetic hardness or energy product is given as a value where μ₀M is under 0.2 T.", "The dipolar part is summed over the spin density of the run without spin–orbit coupling. It leaves out each atom's field on itself, taking an atom to be all the points that lie nearest to it. With touching spheres as the atoms, it would be −0.0147 meV per magnetic atom, in place of −0.0150.", "In its projected form, r²SCAN sees the spin density only along the direction that is being tested, so a tilt of the spins away from that direction has no exchange field.", "The finest k-mesh has 2,304 points. The directions' energies are summed on it by tetrahedra, which have no smearing but converge more slowly with the k-mesh. The density, the spin and orbital moments and the elements' shares have a Gaussian smearing of 0.1 eV. The PAW data and the cutoff, of 561 eV, are the defaults of the DFT code."]}, "run_times": {"this_property": ["r²SCAN single point (10 atoms, 288 k-points, spin-polarised): 27 s on 4 vCPUs (Intel Xeon).", "NumPy and SciPy, dipolar sum over the spin density: 6 s on 4 vCPUs (Intel Xeon).", "r²SCAN single point with force-theorem magnetic anisotropy, continued from the converged state (10 atoms, 288 k-points, 2,304-point k-mesh for the non-self-consistent bands, spin-polarised): 3.2 min on 4 vCPUs (Intel Xeon).", "Together these used 15 vCPU-minutes."]}}